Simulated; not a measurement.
{"formula": "U6CN5", "space_group": "C2/m", "property": "band gap", "method": {"name": "HSE06, without phonons or spin–orbit coupling", "program": "dft", "known_error": "In our tests HSE06 left no gap in two magnets that are measured to have one of about 1 eV or more."}, "notes": ["The calculation keeps the crystal's symmetry, so it could miss a gap that needs orbitals or charges to order, or atoms to pair.", "The remaining notes are on the crystal's structure and ground state.", "A partly filled 5f shell has several states in r²SCAN, and a calculation can end in one that is up to 0.1 eV per atom above the lowest, with another gap and another ranking of the magnetic orders. In our tests, r²SCAN's volumes for metals with moments on uranium ran from 4% too small to 7% too large.", "DFT can miss strong correlation in the 5f bands of uranium, so the real states at the Fermi level may be quite different.", "r²SCAN can give a metal moments that are too large, or that the real one lacks, and can choose the wrong order."], "caution": "The crystal's structure or ground state is in some doubt; see the notes after the results.", "structure": {"cell": {"a": 6.182, "b": 10.307, "c": 5.955, "beta": 108.66}, "sites": [["U", "4i", 0.2516, 0, 0.7479], ["U", "8j", 0.249, 0.332, 0.749], ["C", "2a", 0, 0, 0], ["N", "2d", 0, 0.5, 0.5], ["N", "4g", 0, 0.3332, 0], ["N", "4h", 0, 0.1643, 0.5]], "relaxed_in": "r²SCAN", "starting_structure": "a calculated one from the Alexandria database"}, "values": {"band_gap_eV": 0.0}, "ground_state": {"method": "r²SCAN", "program": "dft", "energy_above_hull_meV_per_atom": 3, "band_gap_eV": 0.0, "band_gap_with_spin_orbit_eV": 0.0, "magnetic_order": "antiferromagnetic"}, "notes_on_the_results": {"notes": ["The remaining notes are on the crystal's structure and ground state.", "The ground state's moments on uranium are the spins alone, without the orbital moments that spin–orbit coupling brings. The real moments on uranium, and their order, may be quite different, and in many such metals they vanish.", "Against the structure on which the magnetic orders were first compared, the lowest one's relaxation strains the crystal by up to 3.4%.", "Spin–orbit coupling takes the ground state's density of states at the Fermi level from 0.65 to 0.85 per eV per atom. So large a change may come from a sharp peak, and is then unreliable."]}, "run_times": {"this_property": ["HSE06 single point with band energies (24 atoms, 48 k-points, bands at 12 k-points, spin-polarised): 2.2 h on 32 vCPUs (Intel Xeon).", "PBEsol+U single point, 3 runs (24 atoms, 8 k-points, spin-polarised): 29 s to 8.4 min each on 4 vCPUs (Intel Xeon), summing to 9.7 min.", "PBEsol+U search for the lowest filling of the orbitals (24 atoms, 8 k-points, spin-polarised, light settings): 7.5 min on 4 vCPUs (Intel Xeon).", "HSE06 single point with band energies, with its SCF unconverged, 6 runs (24 atoms, 48 k-points, bands at 12 k-points, spin-polarised): 7.8 to 24 min each on 32 vCPUs (Intel Xeon), summing to 84 min.", "Together these used 115 vCPU-hours."]}}